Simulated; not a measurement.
{"formula": "BeCdGe2P4", "space_group": "I-4", "property": "surface energy and band edges", "of": {"face": "(0 0 1)", "terminations": ["half a plane of P, with CdGe at 1.45 Å beneath it as cut", "half a plane of P, with BeGe at 1.23 Å beneath it as cut"]}, "method": {"name": "r²SCAN on a slab, with HSE06 for the band edges that are marked so", "program": "dft", "known_error": "In our tests on ten faces, ionisation energies were on average 0.4 eV off in HSE06 and 0.8 in r²SCAN, and up to 1.1 and 1.7 too low (MgO), and seven faces' affinities 0.3 and 0.4 eV off on average, and up to 0.9 and 1.2; the surface energy is untested."}, "notes": ["The band edges are the crystal's own, and leave out the face's states in the gap, which either side may hold.", "The cut leaves half of one plane on each side, and a face that ends in a whole plane can have very different values.", "The cut breaks 6.7 Ge–P (2.32 to 2.36 Å), 3.4 Be–P (2.22 Å) and 3.4 Cd–P (2.50 Å) bonds per nm², for the two new faces together.", "The slab's two sides differ, so its energy and stress are their means, and any pair of numbers is in the order of the terminations.", "The slab is bare and stoichiometric. A learned potential (PET-OMat) chose its cut and starting positions, from which r²SCAN relaxed it, with its middle held. A reconstruction may have been missed.", "The remaining notes are on the crystal's structure and ground state.", "The gap in r²SCAN is typically 20 to 30% too narrow, by our tests."], "caution": "Some of these results are doubtful; see the notes after them.", "values": {"mean_surface_energy_J_per_m2": 0.94, "ionisation_energy_eV": [5.5, 5.68], "electron_affinity_eV": [4.25, 4.43], "ionisation_energy_hse06_eV": [5.75, 5.94], "electron_affinity_hse06_eV": [4.03, 4.22], "filled_surface_states_above_valence_top_eV": 0.17, "empty_surface_states_below_conduction_bottom_eV": 0.59, "mean_tensile_surface_stress_averaged_over_directions_N_per_m": 1.2, "outer_atoms_move_out_from_slab_middle_A": [{"P": 0.12}, {"P": -0.04}]}, "structure": {"cell": {"a": 5.444, "c": 10.735}, "sites": [["Be", "2a", 0, 0, 0], ["Cd", "2c", 0, 0.5, 0.25], ["Ge", "2b", 0, 0, 0.5], ["Ge", "2d", 0, 0.5, 0.75], ["P", "8g", 0.2247, 0.2538, 0.8854]], "relaxed_in": "r²SCAN", "starting_structure": "a calculated one from the Open Quantum Materials Database", "slab": {"atoms": 64, "thickness_A": 21.5, "surface_cell": {"a": 5.44, "b": 10.89, "gamma": 90.0}}}, "ground_state": {"method": "r²SCAN", "program": "dft", "energy_above_hull_meV_per_atom": 44, "magnetic_order": "none"}, "notes_on_the_results": {"notes": ["Relaxing forms new P–P bonds of 2.22 Å.", "Another cut of this face gives 1.02 J/m², as the mean of its two sides.", "Another cut of this face, which the learned potential puts about as low or lower, wasn't calculated to the end or failed a check."]}, "run_times": {"this_property": ["The learned potential PET-OMat, first guess at the structure, which DFT may not use (8 atoms): 13 s on 4 vCPUs (AMD EPYC).", "The learned potential PET-OMat, screening and relaxations of candidate slabs, 3 runs (at most 128 atoms): from 89 s (1 face) to 6.0 min (14 faces) on 16 vCPUs (AMD EPYC), summing to 9.8 min.", "r²SCAN relaxation in a fixed cell (32 atoms, 6 k-points, cell with vacuum, 5 steps): 48 s on 4 vCPUs (AMD EPYC 9R45).", "r²SCAN relaxation in a fixed cell (48 atoms, 6 k-points, cell with vacuum, 5 steps): 32 s on 16 vCPUs (AMD EPYC).", "r²SCAN relaxation in a fixed cell (48 atoms, 6 k-points, cell with vacuum, 8 steps): 8 s on one H100 GPU.", "r²SCAN single point, 6 runs: from 17 s (16 atoms, 40 k-points) to 85 s (48 atoms, 8 k-points, cell with vacuum) on 4 vCPUs, summing to 4.9 min.", "r²SCAN single point (48 atoms, 18 k-points, cell with vacuum): 4 s on one H100 GPU.", "r²SCAN single point with band energies, 2 runs: 11 s (8 atoms, 4×4×4 k-mesh, bands at 1 k-point) and 2.9 min (48 atoms, 8 k-points, bands at 18 k-points, cell with vacuum) on 4 vCPUs.", "HSE06 single point with band energies (8 atoms, 5×5×5 k-mesh, bands at 4 k-points): 32 s on 16 vCPUs (AMD EPYC).", "r²SCAN single point with band energies (8 atoms, 5×5×5 k-mesh, bands at 1 k-point): 7 s on 4 vCPUs (AMD EPYC).", "r²SCAN single point with band energies, 2 runs (64 atoms, 18 k-points, bands at 22 k-points, cell with vacuum): 2.0 to 2.5 min each on 16 vCPUs (AMD EPYC).", "r²SCAN single point, 4 runs: from 9 s (8 atoms, 80 k-points) to 23 s (32 atoms, 6 k-points, cell with vacuum) on 4 vCPUs (AMD EPYC), summing to 57 s.", "r²SCAN single point, 18 runs: from 17 s (32 atoms, 16 k-points, cell with vacuum) to 4.5 min (80 atoms, 54 k-points, cell with vacuum) on 16 vCPUs (AMD EPYC), summing to 20 min.", "HSE06 single point, 4 runs (cell with vacuum): from 73 s (32 atoms, 6 k-points) to 3.4 min (48 atoms, 8 k-points) on 16 vCPUs (AMD EPYC), summing to 8.5 min.", "r²SCAN relaxation in a fixed cell, 6 runs (cell with vacuum): from 35 s (48 atoms, 6 k-points, 8 steps) to 4.0 min (80 atoms, 24 k-points, 8 steps) on 16 vCPUs (AMD EPYC), summing to 11 min.", "Together these used 15 vCPU-hours and 12 s of an H100.", "These runs were for 6 cuts of its faces together."]}}